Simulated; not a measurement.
{"formula": "Li2Y2PaS6", "space_group": "C2/m", "property": "magnetic ground state among collinear orders", "method": {"name": "r²SCAN", "program": "dft", "known_error": "On compounds of Ce, Yb and the actinides in our tests, it told rightly whether a magnet has a net moment or is an antiferromagnet in 29 of 41, and gave moments to 30 of 43 that have no magnetic order. Its competing phases and elements may have used any of our builds. Put on one zero, their energies agreed within 0.13 meV per atom in nine of ten, but about one magnetic run in fifty ended in another state."}, "notes": ["The moments are spins alone, and a site's is that within a sphere whose radius is about 0.4 of its atom's shortest bond.", "The values with spin–orbit coupling rest on a further run, with no atom moved and the spins started along c. All the others leave it out.", "Few compounds of Pa have been made, so a missing competing phase is likelier than usual.", "A partly filled 5f shell has several states in r²SCAN, and a calculation can end in one that is up to 0.1 eV per atom above the lowest, with another gap and another ranking of the magnetic orders.", "The moments on protactinium are the spins alone, without the orbital moment, which opposes the spin and is usually as large or larger. The real moments on protactinium, and their order, may be quite different, or they may vanish.", "r²SCAN puts the filled 5f levels of protactinium too high and the empty ones too low, so the real gap may be much wider than r²SCAN's.", "With spin–orbit coupling a gap in r²SCAN is usually too narrow, so it needn't be nearer the real one than the gap without."], "caution": "Some of these results are doubtful; see the notes after them.", "structure": {"cell": {"a": 6.891, "b": 11.912, "c": 6.556, "beta": 110.35}, "sites": [["Li", "4g", 0, 0.1719, 0], ["Y", "4h", 0, 0.3354, 0.5], ["Pa", "2c", 0, 0, 0.5], ["S", "4i", 0.2453, 0, 0.2558], ["S", "8j", 0.2425, 0.1696, 0.7437]], "relaxed_in": "r²SCAN", "starting_structure": "a calculated one from the Alexandria database"}, "values": {"magnetic_order": "ferromagnetic", "kind_of_order_is_decided_in_this_method": false, "net_moment_μB_per_formula_unit": 1.0, "magnetisation_T": 0.046, "site_moments_μB": {"Pa": 0.9}, "with_spin_orbit": {"sizes_of_spin_moments_μB": {"Pa": 0.81}, "net_spin_moment_μB_per_formula_unit": 0.93}, "without_it_on_the_same_k_points": {"sizes_of_spin_moments_μB": {"Pa": 0.9}, "net_spin_moment_μB_per_formula_unit": 1.0}, "list_of_orders": [{"order": "parallel spins", "energy_meV_per_magnetic_atom": 0}, {"order": "spins opposed in all of the Pa–Pa pairs at 6.56 Å and none at 6.88 Å", "energy_meV_per_magnetic_atom": 0.2}, {"order": "spins opposed in none of the Pa–Pa pairs at 6.56 Å and 2/3 at 6.88 Å", "energy_meV_per_magnetic_atom": 3.1}, {"order": "spins opposed in half of the Pa–Pa pairs at 6.56 Å and 2/3 at 6.88 Å", "energy_meV_per_magnetic_atom": 3.2}]}, "ground_state": {"method": "r²SCAN", "program": "dft", "energy_above_hull_meV_per_atom": 33}, "notes_on_the_results": {"notes": ["By their coarse meshes of k-points, the list's energies can be several meV off.", "The magnetic order is undecided, since the lowest states are too close to rank with confidence. One of them has opposed spins and no net moment, and the values are for another.", "This is the lowest state found from eight collinear starts. The list's distances and energies, per Pa, are from rougher runs with fewer k-points, on the structure relaxed from parallel spins. With the full k-points, and relaxed only where that promised a gain, the best other state lies 0.2 meV per Pa higher. The gap depends on the order: in r²SCAN and on the same k-points, another state, with opposed spins and no net moment, has a gap that is 0.06 eV wider. The list leaves out further states, from +3.2 up."]}}